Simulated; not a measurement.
{"formula": "BaScSi", "space_group": "P4/nmm", "property": "relaxed structure and formation energy", "method": {"name": "r²SCAN", "program": "dft", "known_error": "On alloys and other crystals with few anions or none in our tests, it missed measured formation enthalpies by 0.05 eV per atom and volumes by 1.5% on average. Its competing phases and elements may have used any of our builds. Put on one zero, their energies agreed within 0.13 meV per atom in nine of ten, but about one magnetic run in fifty ended in another state."}, "notes": ["A learned potential took the relaxation's first steps, and DFT finished it. No distortion of lower symmetry was looked for, except any that an order of spins or orbitals brings, so the crystal may be unstable against one.", "The hull is built from a list of measured and predicted phases of these elements, in the same method. Most of those were relaxed by a learned potential and then loosely by DFT, which in a few left the potential's cell as it was.", "In our tests the cohesive energies of 22 transition metals missed by 0.4 eV per atom on average, and a compound carries its elements' errors in proportion.", "The states at the Fermi level are averaged over about 0.1 eV.", "Our list of phases has no other structure of this formula, so none was compared.", "r²SCAN can give a metal moments that are too large, or that the real one lacks, and can choose the wrong order."], "structure": {"origin_choice": 2, "cell": {"a": 4.817, "c": 7.583}, "sites": [["Ba", "2c", 0.25, 0.25, 0.3567], ["Sc", "2a", 0.75, 0.25, 0], ["Si", "2c", 0.25, 0.25, 0.8181]], "relaxed_in": "r²SCAN", "before_relaxation": {"source": "a calculated one from the Alexandria database", "space_group": "P4/nmm", "origin_choice": 2, "cell": {"a": 4.829, "c": 7.533}, "sites": [["Ba", "2c", 0.25, 0.25, 0.3554], ["Sc", "2a", 0.75, 0.25, 0], ["Si", "2c", 0.25, 0.25, 0.8197]]}}, "values": {"formation_energy_eV_per_atom": -0.565, "energy_above_hull_meV_per_atom": 46, "cohesive_energy_eV_per_atom": 4.14, "band_gap_eV": 0.0, "states_at_fermi_level_per_eV_per_atom": 0.44, "unenhanced_sommerfeld_coefficient_mJ_per_K2_per_mol_of_atoms": 1.03, "density_g_per_cm3": 3.97, "volume_Å3_per_atom": 29.33, "magnetic_order": "ferromagnetic", "kind_of_order_is_decided_in_this_method": true, "net_moment_μB_per_formula_unit": 0.79, "dimensions_of_bonding": 3, "is_polar": false, "nearest_neighbours_Å": {"Sc–Si": 2.78, "Ba–Si": 3.5}, "neighbours": {"Ba": "5 Si (1 at 3.50 and 4 at 3.66 Å), 4 Sc at 3.62 Å and 4 Ba at 4.04 Å [1 more Si at 4.08 Å]", "Sc": "4 Si at 2.78 Å, 4 Sc at 3.41 Å and 4 Ba at 3.62 Å", "Si": "4 Sc at 2.78 Å and 5 Ba (1 at 3.50 and 4 at 3.66 Å) [1 more Ba at 4.08 Å]"}, "lowest_mixture_of_other_formulas": [{"formula": "Sc5Si3", "space_group": "P6_3/mcm", "share_of_atoms": 0.533, "formation_energy_eV_per_atom": -0.81, "structure_is_from": "the Materials Project"}, {"formula": "Ba2Si", "space_group": "Pnma", "share_of_atoms": 0.4, "formation_energy_eV_per_atom": -0.448, "structure_is_from": "the Materials Project"}, {"formula": "Ba", "share_of_atoms": 0.067}], "energy_above_that_mixture_meV_per_atom": 46}, "notes_on_the_results": {"notes": ["The formation energy is relative to bcc Ba, hcp Sc (ferromagnetic in r²SCAN, unlike the real metal; the moments lower that metal by about 40 meV per Sc atom) and diamond Si."]}, "run_times": {"relaxation_and_ground_state": ["The learned potential PET-MAD, first guess at the structure, which DFT may not use (6 atoms): 15 s on 4 vCPUs (AMD EPYC).", "r²SCAN single point, 8 runs: from 6 s (6 atoms, 256 k-points, light settings) to 26 s (6 atoms, 256 k-points, spin-polarised, light settings) on 4 vCPUs (AMD EPYC), summing to 2.2 min.", "r²SCAN single point, 6 runs (spin-polarised): from 6 s (12 atoms, 128 k-points, light settings) to 63 s (24 atoms, 64 k-points, light settings) on 16 vCPUs (AMD EPYC), summing to 2.0 min.", "r²SCAN relaxation (6 atoms, 216 k-points, spin-polarised, 7 steps): 15 s on 16 vCPUs (AMD EPYC).", "r²SCAN single point with band energies (6 atoms, 512 k-points, bands at 144 k-points, spin-polarised): 15 s on 16 vCPUs (AMD EPYC).", "Together these used 50 vCPU-minutes."]}}